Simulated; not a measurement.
{"formula": "CrV2Se2S4", "space_group": "Pc", "property": "band gap", "method": {"name": "HSE06, without phonons or spin–orbit coupling", "program": "dft", "known_error": "In our tests on 44 magnetic insulators of 3d metals, HSE06 missed the measured gap, mostly an edge of absorption, by 0.7 eV on average, and was usually too wide."}, "notes": ["Whether the gap is direct is judged in the zone of the magnetic cell, which is twice as large as the crystal's primitive cell and folds its bands.", "HSE06 can open a false gap in a magnetic chalcogenide, pnictide or intermetallic compound of V, Cr, Fe, Co or Ni that is really a metal, or make a real gap far too wide: in one of our tests three times the measured one.", "The remaining notes are on the crystal's structure and ground state.", "Without a U, r²SCAN+rVV10 can turn an insulating sulfide or selenide with moments into a metal, as r²SCAN did GaV₄S₈ in our tests, though most such metals had no gap in HSE06 either.", "r²SCAN+rVV10 can give a metal moments that are too large, or that the real one lacks, and can choose the wrong order."], "values": {"band_gap_eV": 0.15, "gap_type": "indirect", "least_direct_gap_eV": 0.23}, "structure": {"cell": {"a": 18.586, "b": 3.211, "c": 5.546, "beta": 95.73}, "sites": [["Cr", "2a", 0, 0.2482, 0], ["V", "2a", 0.336, 0.2533, 0.7786], ["V", "2a", 0.6614, 0.2532, 0.2186], ["Se", "2a", 0.0862, 0.2495, 0.3628], ["Se", "2a", 0.9138, 0.2495, 0.3052], ["S", "2a", 0.257, 0.25, 0.0858], ["S", "2a", 0.4152, 0.2498, 0.1385], ["S", "2a", 0.5824, 0.2498, 0.8587], ["S", "2a", 0.7406, 0.2499, 0.9116]], "relaxed_in": "r²SCAN+rVV10", "starting_structure": "a calculated one from the Alexandria database"}, "ground_state": {"method": "r²SCAN+rVV10", "program": "dft", "energy_above_hull_meV_per_atom": 119, "band_gap_eV": 0.0, "magnetic_order": "antiferromagnetic"}, "notes_on_the_results": {"notes": ["The remaining notes are on the crystal's structure and ground state.", "The crystal's structure is within 0.1 Å of space group R3m.", "The crystal's relaxation began in space group P3m1 with 9 atoms in the primitive cell, and didn't keep that symmetry."]}, "run_times": {"this_property": ["HSE06 single point with band energies, 4 runs (36 atoms, 24 k-points, spin-polarised): from 5.7 min (bands at 10 k-points) to 6.8 min (bands at 7 k-points) on 32 vCPUs (AMD EPYC), summing to 25 min.", "PBEsol+U single point, 4 runs (36 atoms, 9 k-points, spin-polarised): 40 to 59 s each on 4 vCPUs (AMD EPYC), summing to 3.1 min.", "PBEsol+U search for the lowest filling of the orbitals (36 atoms, 9 k-points, spin-polarised, light settings): 18 min on 16 vCPUs (AMD EPYC).", "HSE06 single point with band energies (36 atoms, 24 k-points, bands at 7 k-points, spin-polarised): 54 min on 32 vCPUs (Intel Xeon).", "Together these used 47 vCPU-hours."]}}